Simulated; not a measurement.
{"formula": "La4AsN2Te2", "space_group": "C2/m", "property": "relaxed structure and formation energy", "method": {"name": "r²SCAN+rVV10", "program": "dft"}, "notes": ["A learned potential took the relaxation's first steps, and DFT finished it. No distortion of lower symmetry was looked for, except any that an order of spins or orbitals brings, so the crystal may be unstable against one.", "The values with spin–orbit coupling rest on a further run, with no atom moved and the spins started along c. All the others leave it out.", "The hull is built from a list of measured and predicted phases of these elements, in the same method. Most of those were relaxed by a learned potential and then loosely by DFT, which in a few left the potential's cell as it was.", "A label such as La1 counts that element's sites, in the structure's order.", "Our list of phases has no other structure of this formula, so none was compared.", "Its gap is called direct or indirect in the zone of the magnetic cell, which is twice as large as the crystal's primitive cell and folds its bands.", "Where the moments lie on non-metals, the gap in r²SCAN+rVV10 can be far narrower than a hybrid functional's.", "r²SCAN+rVV10 can choose the wrong magnetic order, or give one to a crystal that really has none."], "structure": {"cell": {"a": 16.514, "b": 4.248, "c": 7.565, "beta": 111.99}, "sites": [["La", "4i", 0.2147, 0, 0.1586], ["La", "4i", 0.4575, 0, 0.2356], ["As", "2a", 0, 0, 0], ["N", "4i", 0.3227, 0, 0.0187], ["Te", "4i", 0.1274, 0, 0.5193]], "relaxed_in": "r²SCAN+rVV10", "before_relaxation": {"source": "a calculated one from the Alexandria database", "space_group": "C2/m", "cell": {"a": 16.626, "b": 4.269, "c": 7.613, "beta": 112.09}, "sites": [["La", "4i", 0.2149, 0, 0.1571], ["La", "4i", 0.4572, 0, 0.2339], ["As", "2a", 0, 0, 0], ["N", "4i", 0.322, 0, 0.0188], ["Te", "4i", 0.1262, 0, 0.5192]]}}, "values": {"formation_energy_eV_per_atom": -1.739, "energy_above_hull_meV_per_atom": 78, "cohesive_energy_eV_per_atom": 5.58, "band_gap_eV": 0.44, "gap_is_direct": false, "least_direct_gap_eV": 0.5, "density_g_per_cm3": 6.17, "volume_Å3_per_atom": 27.34, "magnetic_order": "antiferromagnetic", "kind_of_order_is_decided_in_this_method": true, "net_moment_μB_per_formula_unit": 0.0, "formation_energy_with_spin_orbit_eV_per_atom": -1.739, "band_gap_with_spin_orbit_eV": 0.38, "dimensions_of_bonding": 3, "is_polar": false, "nearest_neighbours_Å": {"La–N": 2.22, "La–As": 3.02, "La–Te": 3.44}, "neighbours": {"La1": "3 N (1 at 2.39 and 2 at 2.46 Å), 1 As at 3.29 Å and 3 Te at 3.53 Å", "La2": "1 N at 2.22 Å, 2 As at 3.02 Å, 4 Te (2 at 3.44 and 2 at 3.53 Å) and 1 La at 3.71 Å", "As": "6 La (4 at 3.02 and 2 at 3.29 Å)", "N": "4 La (1 at 2.22, 1 at 2.39 and 2 at 2.46 Å)", "Te": "7 La (2 at 3.44 and 5 at 3.53 Å)"}, "lowest_mixture_of_other_formulas": [{"formula": "La4N2Te3", "space_group": "Pnma", "share_of_atoms": 0.667, "formation_energy_eV_per_atom": -1.927, "structure_is_from": "the Materials Project"}, {"formula": "LaAs", "space_group": "Fm-3m", "share_of_atoms": 0.222, "formation_energy_eV_per_atom": -1.834, "structure_is_from": "the Materials Project"}, {"formula": "LaN2", "space_group": "C2/c", "share_of_atoms": 0.111, "formation_energy_eV_per_atom": -1.128, "structure_is_from": "OQMD"}], "energy_above_that_mixture_meV_per_atom": 78}, "notes_on_the_results": {"notes": ["Through its 1 As, 3 N and 3 Te, La1 shares a face with 1 La, edges with 11 La, and corners with 7 La. Through its 2 As, 1 N and 4 Te, La2 shares faces with 4 La, edges with 8 La, and corners with 8 La.", "The formation energy is relative to double hcp La, grey As, N₂ molecules and trigonal Te."], "on_the_method": {"known_error": "On compounds with a large volume per atom in our tests, it missed measured formation enthalpies by 0.06 eV per atom and volumes by 1.7% on average. Its competing phases and elements may have used any of our builds. Put on one zero, their energies agreed within 0.13 meV per atom in nine of ten, but about one magnetic run in fifty ended in another state."}}, "run_times": {"relaxation_and_ground_state": ["The learned potential PET-MAD, first guess at the structure, which DFT may not use (9 atoms): 10 s on 4 vCPUs (AMD EPYC).", "r²SCAN+rVV10 single point, 2 runs (9 atoms): 13 s (36 k-points, spin-polarised) and 18 s (135 k-points, light settings) on 4 vCPUs (AMD EPYC).", "r²SCAN+rVV10 single point, 11 runs (spin-polarised): from 8 s (9 atoms, 135 k-points, light settings) to 33 s (18 atoms, 192 k-points) on 16 vCPUs (AMD EPYC), summing to 2.9 min.", "r²SCAN+rVV10 relaxation (9 atoms, 160 k-points, spin-polarised, 6 steps): 26 s on 16 vCPUs (AMD EPYC).", "r²SCAN+rVV10 single point with band energies, 5 runs (18 atoms, spin-polarised): from 20 s (24 k-points, bands at 15 k-points) to 92 s (192 k-points, bands at 97 k-points) on 16 vCPUs (AMD EPYC), summing to 4.2 min.", "r²SCAN+rVV10+SOC single point with band energies (18 atoms, 24 k-points, bands at 15 k-points): 55 s on 16 vCPUs (AMD EPYC).", "Together these used 2.3 vCPU-hours."]}}